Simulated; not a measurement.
{"formula": "GeAsTe3", "space_group": "P-31m", "property": "surface energy and band edges", "of": {"face": "(0 0 0 1)", "termination": "3 Te, with Ge at 0.68 Å beneath it as cut"}, "method": {"name": "r²SCAN+rVV10 on a slab, with HSE06 for the band edges that are marked so", "program": "dft", "known_error": "In our tests on ten faces, ionisation energies were on average 0.4 eV off in HSE06 and 0.8 in r²SCAN, and up to 1.1 and 1.7 too low (MgO), and seven faces' affinities 0.3 and 0.4 eV off on average, and up to 0.9 and 1.2; the surface energy is untested."}, "notes": ["Layers, chains or molecules can stay where the learned potential left them, with forces under the limit, so the outer atoms' moves are unsure.", "The cut breaks no bond between nearest neighbours.", "The slab is bare and stoichiometric. A learned potential (PET-OMat) chose its cut and starting positions, from which r²SCAN+rVV10 relaxed it, with its middle held. A reconstruction may have been missed.", "The values leave out spin–orbit coupling."], "caution": "The crystal's structure or ground state is in some doubt; see the notes after the results.", "values": {"surface_energy_J_per_m2": 0.15, "cleavage_energy_meV_per_A2": 19.1, "ionisation_energy_eV": 4.8, "electron_affinity_eV": 4.38, "ionisation_energy_hse06_eV": 4.92, "electron_affinity_hse06_eV": 4.26, "gap_at_face_eV": 0.42, "tensile_surface_stress_averaged_over_directions_N_per_m": 0.2, "outer_atoms_move_out_from_slab_middle_A": {"Te": 0.01}}, "structure": {"cell": {"a": 7.033, "c": 7.112}, "sites": [["Ge", "2e", 0, 0, 0.1668], ["As", "2c", "1/3", "2/3", 0], ["Te", "6k", 0.355, 0, 0.2624]], "relaxed_in": "r²SCAN+rVV10", "starting_structure": "a guess, made by putting other elements into another crystal's structure, and relaxing or resizing it with learned potentials", "slab": {"atoms": 30, "thickness_A": 21.3, "surface_cell": {"a": 7.03, "b": 7.03, "gamma": 120.0}}}, "ground_state": {"method": "r²SCAN+rVV10", "program": "dft", "energy_above_hull_meV_per_atom": 15, "magnetic_order": "none"}, "notes_on_the_results": {"notes": ["The remaining notes are on the crystal's structure and ground state.", "In r²SCAN+rVV10, a gap as narrow as this crystal's is often half the real one, or less."]}, "run_times": {"this_property": ["The learned potential PET-OMat, first guess at the structure, which DFT may not use (10 atoms): 9 s on 4 vCPUs (Intel Xeon).", "The learned potential PET-OMat, screening and relaxations of candidate slabs, 3 runs (at most 128 atoms): from 41 s (1 face) to 2.6 min (13 faces) on 16 vCPUs, summing to 4.6 min.", "r²SCAN+rVV10 relaxation in a fixed cell, 7 runs (cell with vacuum): from 14 s (20 atoms, 16 k-points, 5 steps) to 4.3 min (80 atoms, 8 k-points, 7 steps) on 16 vCPUs (AMD EPYC), summing to 14 min.", "r²SCAN+rVV10 single point, 5 runs: from 13 s (20 atoms, 9 k-points, cell with vacuum) to 41 s (10 atoms, 128 k-points) on 4 vCPUs (AMD EPYC), summing to 2.2 min.", "r²SCAN+rVV10 single point, 8 runs (cell with vacuum): from 12 s (30 atoms, 16 k-points) to 2.1 min (80 atoms, 8 k-points) on 16 vCPUs (AMD EPYC), summing to 6.0 min.", "r²SCAN+rVV10 single point with band energies, 3 runs (cell with vacuum): from 17 s (30 atoms, 16 k-points, bands at 7 k-points) to 4.5 min (80 atoms, 8 k-points, bands at 11 k-points) on 16 vCPUs (AMD EPYC), summing to 7.0 min.", "r²SCAN+rVV10 single point with band energies (10 atoms, 4×4×4 k-mesh, bands at 1 k-point): 10 s on 4 vCPUs (AMD EPYC).", "HSE06 single point with band energies (10 atoms, 4×4×4 k-mesh, bands at 4 k-points): 39 s on 16 vCPUs (AMD EPYC).", "HSE06 single point (20 atoms, 9 k-points, cell with vacuum): 3.0 min on 16 vCPUs (AMD EPYC).", "HSE06 single point, 2 runs (cell with vacuum): 2.2 h (40 atoms, 6 k-points) and 2.4 h (50 atoms, 3 k-points) on 32 vCPUs (AMD EPYC).", "Together these used 156 vCPU-hours.", "These runs were for 4 cuts of its faces together."]}}